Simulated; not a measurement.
{"film": "amorphous In–Zn oxide (In:Zn = 1:3)", "defect": "one H in an oxygen vacancy", "series": "Single H atoms in oxygen vacancies in amorphous In–Zn oxide (In:Zn = 1:3), from site to site", "method": "Plane-wave PAW DFT in our DFT code, at the one k-point (¼, ¼, ¼) and at the film's own fixed lattice. r²SCAN found the structures, with the middle of a smooth cutoff at 330 eV in the searches and then at 540 eV. HSE06, DD-PBE0 and HISS are single points at those structures, at 510 eV. DD-PBE0 has 1/ε∞ = 0.252 of exact exchange, by the film's calculated ε∞, and HISS is a double range-separated hybrid. An even number of electrons was relaxed without spin, and then tested for a lower magnetic state in r²SCAN, but in the hybrids only at saddles with a narrow gap. \"HSE06, relaxed\" is no single point, but has each structure converged again in HSE06. At each charge DFT relaxed starting structures about the site, and for a full shell that stayed there a learned potential proposed more. The lowest form at the site was taken, which needn't be the lowest in the cell. Where hops were searched, it then settled, step by step, into any lower minimum that it reaches with its electrons kept, either over less than 0.2 eV or, if that minimum is no hop away, by a way no higher than its lowest hop. Values are for the settled form unless they say otherwise. Only forms with the H on metal were searched, and a hydroxyl beside trapped electrons may lie lower. Further electrons count as the defect's if a metal within 4.2 Å of the H has a good share of them, so their trap may be a new bond beside it. Some starts at −1 moved metals or an O by 1 to 3 Å to make room for one, and how fast such a form arises is unknown. The learned potential followed up only the first round of those starts, and only where that gave a new or lower form. A formation energy has the Fermi level at the conduction edge, counts O from ½O₂ and H from ½H₂ at rest, and has Kumagai and Oba's correction for a charge's images. A level (q/q′) is the Fermi level at which those charges tie. Levels are counted from the same method's conduction edge in the perfect cell, with its atoms at rest, so a negative one is in the gap and a positive one in the band. That edge is at Γ, from a 2×2×2 mesh. Electrons that spread over more than a quarter of the atoms are the band's, and give no value. Atoms' shares and charges, lengths and harmonic wavenumbers are r²SCAN's. A free energy adds the ideal gas and three modes for each atom that comes or goes, and no other change in the film's vibrations or edges. To see whether the glass itself had relaxed, each full shell's form was undone, with any missing O put back in the best of up to 25 holes. A form one hop away wasn't, and may include such a gain. It's the end of one of the lowest few hops, and others may end lower. In, Ga and Zn count as bonded to O within 2.65, 2.35 and 2.5 Å, and to H within 2.45, 2.2 and 2.25. A bond to O is broken or made if it passes that by 0.15 Å on both sides. Coordinates are in Å from the O, the vacant site, the H or the middle of two H.", "film's_making": "The film is modelled by 7 cubic, periodic and stoichiometric cells of 153 atoms, with no surface and no hydrogen of their own. A learned potential cooled each from a melt, at 30 K/ps from 1,900 to 700 K, at no pressure. Most compositions were cooled more slowly, but those like this one then tend to crystallise. 3 more of this film's cells were dropped for beginning to crystallise. r²SCAN relaxed the cells to zero pressure, though a cube keeps a shear stress of about 1 GPa, and aged them: it put a vacancy (neutral, and +2) or a proton at each O, or a hydride beside each metal atom, relaxed, undid that and relaxed again, and kept any form that was over 0.04 eV lower with no O–O or metal–metal bond. A wider search can still find lower ones. A sputtered or ALD film isn't made so, and its structure may differ.", "known_errors": "At 34 sites r²SCAN's search was repeated with twice the effort and another seed. Of their 60 forms, 49 kept their energy within 0.05 eV. Seven came out lower, by up to 0.4 eV (about 30% of r²SCAN's gap), and four higher, by up to 0.75. Forms in five compositions were relaxed again in cells eight times as large, in r²SCAN at the lower cutoff and with no new search. Some bare vacancies then gave their electrons to the band, and fell by 0.4 to 1.5 eV (30% of r²SCAN's gap or more), so the small cell can hold forms that a film wouldn't. They were all three neutral ones whose filled level lay within 0.3 eV of the conduction edge, three of 13 from there to 0.7, and seven of nine at +1 within 0.6, but none of 13 deeper forms. With electrons kept at the defect, 39 levels moved by 0.05 eV (root mean square; 4% of that gap), and 81 formation energies by 0.06, but 20 others, in which more than five atoms move over 0.5 Å, by 0.18 (15%). At the same structures, 16 r²SCAN levels differed in VASP by 0.04 eV, and 40 formation energies by 0.07 (root mean squares; 3 and 5% of the gap). From each method's conduction edge, 29 levels lay on average 0.57 eV higher in r²SCAN than in the RPA with G₀W₀'s edge, and 0.40 higher in HSE06 (19 and 14% of G₀W₀'s gap). DD-PBE0's and HISS's differed from the RPA's by 2 and 5% of it (root mean squares), though their gaps are 17% wider. Those tests were made before starts that rearrange the film were added at −1. With about twice the starts, that form's energy then stayed within 0.05 eV at 11 of 16 sites, fell at two, by up to 0.7 eV (about half of r²SCAN's gap), and rose at three, by up to 0.5. In cells eight times as large, 20 forms with two electrons trapped beside one H were relaxed again too. Five of the nine whose filled level lay over r²SCAN's conduction edge or within 0.3 eV of it gave them to the band, but none of 11 deeper ones. With their electrons kept, their levels moved by 0.05 eV (root mean square; 3% of r²SCAN's gap). ", "lab_check": "We found no measured thermodynamic level or formation energy of this defect in an amorphous film, so those and their trends with composition are unchecked. In crystalline ZnO, r²SCAN makes H on an O site a shallow donor, as is observed. Five of hydrogen's harmonic wavenumbers in crystalline ZnO and In₂O₃ were 5.3% from measured ones in r²SCAN (root mean square, with the stretches' anharmonicity taken out), which just misses our bar of 5%. This defect's two were 8% low and 5% high. HSE06's gap of amorphous InGaZnO₄ is 21% under measured ones, and DD-PBE0's and HISS's are 8 to 9% over.", "cell": {"atoms": "In18 Zn54 O81", "side_Å": 12.39, "film's_density_g/cm³": 6.03}, "site": "cell 3, site 77 (In2Zn2), an O that was chosen at random, apart from its cell's others", "that_O_in_the_perfect_film": {"its_metals_(and_how_many_O_each_has)": "Zn at 1.92 Å (4 O), Zn at 2.15 Å (5 O), In at 2.17 Å (5 O), In at 2.43 Å (6 O)", "Bader_charge_e": -1.28, "electron's_potential_energy_over_the_mean_at_O_eV": 0.11, "atoms_within_3.5_Å_xyz": "O 0.00 0.00 0.00; Zn -0.23 -0.65 1.79; Zn -2.07 -0.58 -0.14; In 1.43 -1.32 -0.94; In 1.85 1.26 0.93; Zn -0.82 2.44 -0.18; O -2.41 1.43 0.17; O 0.86 0.69 2.67; O 2.73 -0.72 0.63; O 1.23 0.01 -2.62; O -1.96 -1.06 -2.12; Zn -0.68 0.07 -3.09; O 0.33 -3.05 -0.90; O 0.71 3.01 1.05; O 0.53 -2.35 2.30; O -2.11 -2.60 0.29; Zn -0.42 -3.31 0.95; O 0.27 3.04 -1.70"}, "cell's_gap_eV": {"r²SCAN": 0.96, "HSE06": 2.08, "DD-PBE0": 2.78, "HISS": 2.95, "HSE06, relaxed": 2.13}, "calculated_static_permittivity_in_the_correction": 13.3, "charges": [{"charge": "+1", "starting_structures": "26", "hydrogen_is": "H on metal", "hydrogen": [{"nearest_O_Å": 2.668, "its_metals": "Zn at 1.60 Å (3 O), Zn at 1.82 Å (4 O)", "Bader_charge_e": -0.42}], "from_the_chosen_site_Å": 0.54, "film's_change": {"furthest_move": "Zn by 0.53 Å", "move_over_0.5_Å": "1 Zn", "bonds_broken": "1 Zn–O", "bonds_made": "1 Zn–O"}, "atoms_within_3.5_Å_xyz": "H 0.00 0.00 0.00; Zn 0.17 -0.27 1.57; Zn -1.78 -0.32 -0.18; In 2.06 -1.07 -1.16; O -1.99 1.78 0.05; O -1.62 -0.70 -2.18; O 1.42 0.47 -2.40; O 0.74 -2.62 -1.03; O -1.76 -2.35 0.15; O 1.23 1.07 2.46; Zn -0.02 -2.91 0.82; Zn -0.52 2.97 -0.33; O 0.93 -1.94 2.17; In 2.36 1.79 0.86; O 3.07 -0.18 0.41; Zn -0.36 0.46 -3.15; O -1.31 -0.30 2.95", "H's_wavenumbers_cm⁻¹": [1594, 926, 624], "formation_energy_eV": {"r²SCAN": 2.42, "HSE06": 2.41, "DD-PBE0": 2.73, "HISS": 2.92, "HSE06, relaxed": 2.44}, "of_which_the_images'_correction_in_r²SCAN_eV": 0.09, "to_add_for_a_free_energy_eV": {"for its O, against 0.2 bar of O₂": {"100 °C": -0.38}, "for its H, against 0.05 bar of H₂": {"100 °C": 0.31, "250 °C": 0.43}, "note": "Those two gases can't be in equilibrium together. In H₂, water sets a far lower potential for O, which wasn't calculated."}}, {"charge": "0", "starting_structures": "7, of which 7 gave electrons to the conduction band", "no_form": "r²SCAN found none here, and the hybrids weren't tried."}, {"charge": "−1", "starting_structures": "131, of which 107 gave electrons to the conduction band, 10 trapped their charge elsewhere in the film and 1 went to another place or bonding", "hydrogen_is": "H on metal", "hydrogen": [{"nearest_O_Å": 2.75, "its_metals": "Zn at 1.74 Å (2 O), In at 2.07 Å (4 O), Zn at 2.20 Å (4 O)", "Bader_charge_e": -0.49}], "trapped_electrons": {"of_the_highest_filled_level": "In with 4 O has 15% (and gains 0.57 e), Zn with 2 O has 15% (and gains 0.51 e), Zn with 4 O has 5% (and gains 0.14 e)", "closest_of_those_metals": "Zn–Zn at 2.51 Å, against 2.66 in the perfect film"}, "from_the_chosen_site_Å": 0.36, "film's_change": {"furthest_move": "O by 1.32 Å", "move_over_0.5_Å": "1 O and 1 In", "bonds_broken": "1 In–O and 1 Zn–O", "bonds_made": "1 Zn–O"}, "atoms_within_3.5_Å_xyz": "H 0.00 0.00 0.00; Zn -0.45 -0.23 1.66; In 1.51 -1.06 -0.93; Zn -2.16 -0.34 -0.17; In 1.87 1.73 0.93; O 2.68 -0.23 0.59; O 1.21 0.39 -2.47; O 0.74 1.03 2.54; O 0.33 -2.72 -0.90; O -1.87 -0.74 -2.12; O -2.34 1.80 0.03; O 0.43 -1.89 2.28; Zn -0.48 -2.93 0.96; Zn -0.91 3.01 -0.28; Zn -0.65 0.39 -3.16; O -2.19 -2.44 0.13", "H's_wavenumbers_cm⁻¹": [1252, 828, 578], "trapped_electrons'_Kohn–Sham_level_eV": {"r²SCAN": 0.08, "HSE06": -0.5, "DD-PBE0": -1.16, "HISS": -0.99, "HSE06, relaxed": -0.55}, "formation_energy_eV": {"r²SCAN": 5.32, "HSE06": 4.89, "DD-PBE0": 4.6, "HISS": 4.92, "HSE06, relaxed": 4.84}, "of_which_the_images'_correction_in_r²SCAN_eV": 0.07, "to_add_for_a_free_energy_eV": {"for its O, against 0.2 bar of O₂": {"100 °C": -0.38}, "for its H, against 0.05 bar of H₂": {"100 °C": 0.28}, "note": "Those two gases can't be in equilibrium together. In H₂, water sets a far lower potential for O, which wasn't calculated."}}], "level_(+1/−1)_from_the_conduction_edge_eV": {"r²SCAN": 1.45, "HSE06": 1.24, "DD-PBE0": 0.93, "HISS": 1.0, "HSE06, relaxed": 1.2}, "stable_charge_at_the_conduction_edge,_before_any_hop": {"r²SCAN": "+1", "HSE06": "+1", "DD-PBE0": "+1", "HISS": "+1", "HSE06, relaxed": "+1"}, "those_methods_agree_on_it": true, "formation_energy_of_this_site's_vacancy_with_no_H,_before_any_settling_elsewhere,_by_charge_eV": {"+2": {"r²SCAN": 2.88, "HSE06": 3.07, "DD-PBE0": 3.71, "HISS": 4.08, "HSE06, relaxed": 3.11}, "0": {"r²SCAN": 3.41, "HSE06": 3.2, "DD-PBE0": 3.23, "HISS": 3.64, "HSE06, relaxed": 3.2}}, "energy_of_filling_it_from_H₂,_for_each_H,_with_electrons_at_the_conduction_edge_eV": {"from charge 0 to +1": {"r²SCAN": -0.98, "HSE06": -0.79, "DD-PBE0": -0.5, "HISS": -0.72, "HSE06, relaxed": -0.75}, "from charge +2 to +1": {"r²SCAN": -0.46, "HSE06": -0.66, "DD-PBE0": -0.99, "HISS": -1.16, "HSE06, relaxed": -0.66}}, "notes": ["At charge −1, in r²SCAN, the highest filled level lies over the conduction edge or within 0.3 eV of it, so in a larger cell the band may take its electrons."], "note_on_the_runs": "A run of rough relaxations has up to four, with the time of all and the steps of the longest.", "run_times": ["rough r²SCAN relaxations of a search, in our DFT code, 15 runs (153 atoms): 44 to 365 s each on 8 vCPUs (AMD EPYC, Intel Xeon).", "relaxations with a learned potential, and not DFT, 2 runs (153 atoms): 3 to 8 s each on one shared H100.", "rough r²SCAN relaxations of a search, in our DFT code, 40 runs (153 atoms): 86 to 1,504 s each on 4 vCPUs (AMD EPYC, AMD EPYC 9755, Intel Xeon).", "r²SCAN relaxation and single point, in our DFT code, 3 runs (153 atoms): 137 to 274 s each on 8 vCPUs (AMD EPYC, AMD EPYC 9755).", "single points in HSE06, DD-PBE0, HISS, with the search for lower states, in our DFT code, 2 runs (153 atoms): 36 to 57 s each on one H100.", "HSE06 relaxation and single point, in our DFT code, 2 runs (153 atoms): 31 to 35 s each on one H100.", "single points in HSE06, DD-PBE0, HISS, with the search for lower states, in our DFT code, 2 runs (153 atoms): 33 s each on one H200.", "HSE06 relaxation and single point, in our DFT code, 2 runs (153 atoms): 17 to 18 s each on one H200.", "r²SCAN force constants by finite differences, in our DFT code, 3 runs (153 atoms): 173 to 280 s each on 8 vCPUs (AMD EPYC, AMD EPYC 9755).", "the molecule O₂ in each method, in our DFT code (2 atoms): 72 s on one H200.", "the molecule H₂ in each method, in our DFT code (2 atoms): 55 s on one H200.", "r²SCAN relaxation and single point, in our DFT code (153 atoms): 11 s on one H200.", "single points in r²SCAN, HSE06, DD-PBE0, HISS, with the search for lower states, in our DFT code (153 atoms): 92 s on one H200.", "single points in HSE06, with the search for lower states, in our DFT code (153 atoms): 29 s on one H200."]}